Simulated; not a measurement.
{"formula": "Al2O3", "space_group": "Pbcn", "property": "point defect", "of": {"defect": "N on O's site", "site": ["O", "8d", 0.1541, 0.393, 0.3981]}, "method": {"name": "r²SCAN supercell at one k-point, searched from several starting structures in PBEsol, relaxed in VASP, given its energies by single points in our DFT code, corrected for its size, and set against HSE06's band edges", "program": "VASP 6.6.1 for the supercells' structures, with our DFT code for their energies, our DFT code for the band edges and the permittivity, and pydefect 0.10.1 for the correction", "known_error": "Twenty-four acceptors' levels were 0.26 eV from measured ones on average, and mostly too deep; formation energies were 0.5 eV off for Schottky and Frenkel pairs, nearly all in halides, and a like calculation of neutral oxygen vacancies was 0.8 eV off. All those tests but the oxygen vacancies' had VASP's energies for the supercells, and not our DFT code's. The cells weren't relaxed again in our DFT code, which would usually change the energies only slightly. A capture's relaxation and emission peak are more sensitive to that."}, "notes": ["The remaining notes are on the crystal's structure and ground state.", "The gap in r²SCAN is typically 20 to 30% too narrow, by our tests."], "values": {"host_band_gap_eV": 7.49, "stable_charges": null, "transition_levels": [{"charges": "+3/+2", "above_valence_band_eV": null, "below_conduction_band_eV": null}, {"charges": "+2/+1", "above_valence_band_eV": null, "below_conduction_band_eV": null}, {"charges": "+1/0", "above_valence_band_eV": null, "below_conduction_band_eV": null}, {"charges": "0/-1", "above_valence_band_eV": 2.94, "below_conduction_band_eV": 4.55}], "formation_energy_with_fermi_level_at_valence_band_top_eV": {"+3": null, "+2": 0.53, "+1": null, "0": 3.37, "-1": 6.31}, "formation_energy_with_fermi_level_in_mid_gap_eV": 2.57, "growth_for_these_energies": {"favours_the_defect": "most", "chemical_potentials_from_elements_at_0_K_eV": {"N": -1.03, "O": -3.13}, "in_equilibrium_with": ["N₂ gas at 1000 K and 1 bar", "solid Al₁₁O₁₅N from the Materials Project"]}, "unpaired_electrons": {"+3": null, "+2": 1, "+1": null, "0": 1, "-1": 0}, "capture_of_a_carrier": {"charge_before": 0, "captures": "electron", "zero_phonon_line_eV": 4.55, "relaxation_energy_eV": 1.67, "mean_phonon_energy_meV": 79, "huang_rhys_factor": null, "classical_barrier_to_nonradiative_capture_eV": null, "emission_peak_if_radiative_eV": 2.88, "emission_width_at_300_K_eV": 0.89}}, "structure": {"cell": {"a": 7.018, "b": 4.798, "c": 4.939}, "sites": [["Al", "8d", 0.1093, 0.2479, 0.031], ["O", "4c", 0, 0.9501, 0.25], ["O", "8d", 0.1541, 0.393, 0.3981]], "relaxed_in": "r²SCAN", "starting_structure": "a calculated one from the Materials Project"}, "ground_state": {"method": "r²SCAN", "program": "our DFT code", "energy_above_hull_meV_per_atom": 101, "magnetic_order": "none"}, "notes_on_the_results": {"notes": ["Charges from +3 to −1 were calculated, in a supercell of 80 atoms whose images lie 9.6 Å apart. There, at one mean-value k-point, away from Γ, VASP relaxed 17 defect structures with PBEsol, and then, with r²SCAN, the best at each charge that the defect held. A relaxation stops, often at its first step in the second functional, once it is predicted to gain under 4 meV more in the first or 8 meV in the second, and that gain is counted. One that runs out of steps may have up to 50 meV left. The size correction (after Kumagai and Oba) uses a static permittivity of 9.9 to 13.8 by axis. Of two sites it is on the one that is lowest at a charge of −1, by 0.39 eV in PBEsol. Its other charges were started only there, and on another site its levels may differ.", "Aligned by the mean electrostatic potential, HSE06's valence-band top lies 0.89 eV below r²SCAN's, and its conduction-band bottom 0.02 eV above r²SCAN's, whose gap is 6.57 eV with the supercell's settings. Unless it is said below, a deep level stays put while those edges move, so its depth changes by that edge's shift.", "The formation energies and levels are from single points in our DFT code with r²SCAN, at the same k-point, on the structures that VASP relaxed: the perfect cell's and the defect's at charges of +3, +2, +1, 0 and −1. The elements' energies are our DFT code's too, as the chemical potentials are. The structures, the spins, the orbitals that decide which states count and the relaxation that follows a capture are VASP's. So are r²SCAN's own gap and band edges above, and the energy by which the perfect crystal traps a carrier, which therefore compares only roughly with the energies here.", "At a charge of −1, it has 4 Al at 1.84 to 1.92 Å, where O had 4 Al at 1.87 to 2.01 Å. At a charge of 0, with one unpaired electron and 72% of the atoms' spin on one N, it has 4 Al at 1.90 to 2.16 Å, where O had 4 Al at 1.87 to 2.01 Å. At a charge of +1, it has 1 O at 1.63 Å and 3 Al at 1.85 to 1.99 Å, where O had 4 Al at 1.87 to 2.01 Å (of which 1 Al is now 2.70 Å away), and lies 0.5 Å off the site. At a charge of +2, with one unpaired electron and 65% of the atoms' spin on one N, it has 1 O at 1.47 Å and 2 Al at 1.89 to 1.99 Å, where O had 4 Al at 1.87 to 2.01 Å (of which 2 Al are now 2.33 to 2.84 Å away), and lies 0.7 Å off the site. At a charge of +3, it has 2 O at 1.46 Å and 2 Al at 1.83 to 2.19 Å, where O had 4 Al at 1.87 to 2.01 Å (of which 2 Al are now 2.41 to 3.46 Å away), and lies 1.4 Å off the site.", "At a charge of 0 the defect can capture an electron from the conduction-band bottom, which frees 4.55 eV. The atoms then move, by 1.5 amu^½ Å in mass-weighted distance, and give 1.67 eV to phonons, so the emission peaks at 2.88 eV. Of that relaxation, 0.52 eV is the correction for the cell's size, mostly for the ions' polarisation beyond it. The motion and its forces are only those within the cell. By the forces that set off that motion, the phonons' mean energy is 79 meV. That makes the band 0.85 eV wide at half its height in the cold, and 0.89 eV at 300 K. The classical barrier to capture and the Huang–Rhys factor are too sensitive to the small forces that were left on the initial structure to be given. Any error in HSE06's gap passes into these energies. Stiff modes rule the phonons' mean energy, so a Huang–Rhys factor made from it would be a lower bound. In our tests in GaN, this method's emission peaks were 0.15 to 0.9 eV too low.", "N₂ and O₂ are taken as no richer than at 1000 K and 1 bar, and all else is at 0 K. With the Fermi level near enough to the valence-band top, or less than 1.18 eV below the conduction-band bottom, its energy is below zero, so it would form until it had pushed the Fermi level back.", "The size correction reaches 1.6 eV, so the energy at a charge of +3 is less sure. By this method, the last hole at a charge of +3 and +2 is bound hardly more deeply, if at all, than one that traps itself in the perfect crystal, which gains 1.03 eV with its self-interaction avoided. So it may belong or pass to the host, and those charges may not be stable. The charge +2 came out stable by no more than this method's error, so it may not be stable at all. Only the nearest neighbours are listed, so longer bonds may be left out. HSE06 often makes so wide a gap too narrow, by a few tenths of an eV or, in the widest, by over 2 eV, so levels may lie further from one edge or both than is given, and one just inside the true gap may be missed. The edges' error also passes into the formation energies of charged states, and of those with a shallow or localised carrier.", "With two or more holes, this defect may have a lower structure than the search found, since the atoms around it can then bond or move in more ways than were tried. So the values that this is likeliest to change aren't given, and the others are for the structures that were found.", "The remaining notes are on the crystal's structure and ground state.", "The crystal lies 101 meV per atom above another structure of this formula, a measured one (COD 2300448) in space group R-3c."]}, "run_times": {"this_property": ["Our DFT code, r²SCAN single point, 7 runs: from 9 s (20 atoms, 72 k-points) to 20 s (80 atoms, 1 k-point, spin-polarised, charged cell) on 4 vCPUs (Intel Xeon), summing to 92 s.", "Our DFT code, HSE06 single point (20 atoms, 32 k-points): 9 s on 16 vCPUs (AMD EPYC).", "Our DFT code, r²SCAN single point with band energies (20 atoms, 96 k-points, bands at 4 k-points): 6 s on 16 vCPUs (AMD EPYC).", "Our DFT code, r²SCAN DFPT Γ-point phonons, permittivity and Born charges with their ground state (20 atoms, 72 k-points, further k-points of its own for the field's response): 20 s on 16 vCPUs (AMD EPYC).", "pydefect, finite-size charge corrections, 20 runs: 2 to 3 s each on 4 vCPUs (AMD EPYC), summing to 57 s.", "Its runs, timed or not, include those on the perfect crystal, and any on an element, but not those behind its hull of competing phases."]}}